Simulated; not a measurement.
{"formula": "Cu4TiSe4", "space_group": "I-42m", "property": "Seebeck coefficient against doping and temperature", "of": {"carriers": "holes"}, "method": {"name": "Boltzmann equation at a constant relaxation time, on r²SCAN's bands with spin–orbit coupling", "program": "The DFT code and BoltzTraP2 26.3.1", "known_error": "In our only tests with gaps over 1 eV in r²SCAN, on three oxides and TiCoSb, whose gaps reach 2.2 eV, it fell short of all 14 measured coefficients, typically by a third."}, "notes": ["BoltzTraP2 interpolated the bands from 167 k-points that symmetry leaves distinct, and misses further points near the edges by about 2 meV.", "Each mass is that of one parabolic band with as many holes and the same conductivity or Seebeck coefficient. Those are of the holes alone, and count the undoped crystal's own among them.", "The values without an axis are for grains of all orientations side by side.", "While one sign of carrier conducts, the coefficient depends on how the relaxation time changes with energy, and not on its length. The second set of values has scattering in proportion to the density of states, which in doped crystals missed measurements by more, nearly always falling short, and sometimes had the wrong sign.", "Doping only moves the Fermi level in the static crystal's bands, which is crude at 10²¹ per cm³. Phonon drag and polarons are left out, and whether the crystal can be so doped or so heated isn't calculated.", "The remaining notes are on the crystal's structure and ground state.", "r²SCAN puts Cu's and Ag's filled d levels too high, so such a compound's gap is typically 0.6 to 1.1 eV too narrow, and can close."], "caution": "Some of these results are doubtful; see the notes after them.", "structure": {"cell": {"a": 5.627, "c": 11.209}, "sites": [["Cu", "4c", 0, 0.5, 0], ["Cu", "4e", 0, 0, 0.2472], ["Ti", "2a", 0, 0, 0], ["Se", "8i", 0.2506, 0.2506, 0.375]], "relaxed_in": "r²SCAN", "starting_structure": "a calculated one, made by putting other elements into a structure from the Materials Project or the Crystallography Open Database and relaxing it with the learned potential PET-OMat"}, "values": {"net_doping_per_cm3": [1e+18, 1e+19, 1e+20, 1e+21], "seebeck_coefficient_microvolt_per_K": {"300 K": [669, 473, 289, 144], "600 K": [793, 595, 398, 211], "900 K": [790, 638, 441, 246]}, "seebeck_coefficient_with_scattering_by_density_of_states_microvolt_per_K": {"300 K": [536, 339, 154, 57], "600 K": [685, 487, 293, 134], "900 K": [696, 571, 376, 197]}, "seebeck_coefficient_by_axis_microvolt_per_K": {"a": {"300 K": [666, 469, 284, 137], "600 K": [785, 587, 390, 203], "900 K": [792, 632, 434, 240]}, "c": {"300 K": [683, 486, 305, 167], "600 K": [817, 619, 422, 233], "900 K": [786, 655, 458, 260]}}, "conductivity_over_relaxation_time_1e18_per_ohm_m_s": {"300 K": [0.017, 0.17, 1.6, 13], "600 K": [0.012, 0.12, 1.2, 11], "900 K": [0.011, 0.1, 1.0, 9.7]}, "conductivity_over_relaxation_time_by_axis_1e18_per_ohm_m_s": {"a": {"300 K": [0.02, 0.2, 1.9, 16], "600 K": [0.014, 0.14, 1.4, 12], "900 K": [0.012, 0.11, 1.1, 10]}, "c": {"300 K": [0.011, 0.11, 1.0, 9.4], "600 K": [0.0094, 0.094, 0.94, 9.2], "900 K": [0.0091, 0.086, 0.86, 8.4]}}, "undoped_seebeck_coefficient_microvolt_per_K": {"900 K": 26}, "undoped_seebeck_coefficient_with_scattering_by_density_of_states_microvolt_per_K": {"900 K": -219}, "undoped_seebeck_coefficient_by_axis_microvolt_per_K": {"a": {"900 K": 120}, "c": {"900 K": -153}}, "undoped_conductivity_over_relaxation_time_1e18_per_ohm_m_s": {"900 K": 0.0032}, "undoped_conductivity_over_relaxation_time_by_axis_1e18_per_ohm_m_s": {"a": {"900 K": 0.0032}, "c": {"900 K": 0.0033}}, "undoped_carriers_of_each_sign_per_cm3": {"900 K": 1.6e+17}, "fermi_level_below_the_valence_band_top_eV": {"300 K": [-0.12, -0.06, 0.0, 0.08], "600 K": [-0.33, -0.21, -0.09, 0.04], "900 K": [-0.56, -0.39, -0.21, -0.02]}, "conductivity_mass_in_electron_masses": {"300 K": [1.7, 1.7, 1.8, 2.1], "600 K": [2.3, 2.3, 2.3, 2.5], "900 K": [2.7, 2.7, 2.8, 2.9]}, "seebeck_mass_in_electron_masses": {"300 K": [3.9, 3.9, 4.3, 5.7], "600 K": [5.1, 5.1, 5.1, 5.3], "900 K": [4.8, 4.8, 4.8, 4.7]}, "highest_power_factor_over_relaxation_time_1e10_W_per_m_K2_s": {"300 K": 28, "600 K": 51, "900 K": 59}, "doping_at_that_power_factor_per_cm3": {"300 K": 1e+21, "600 K": 1e+21, "900 K": 1e+21}, "seebeck_coefficient_at_that_power_factor_microvolt_per_K": {"300 K": 144, "600 K": 211, "900 K": 246}, "gap_of_these_bands_eV": 1.39}, "ground_state": {"method": "r²SCAN", "program": "dft", "energy_above_hull_meV_per_atom": 0, "magnetic_order": "none"}, "notes_on_the_results": {"notes": ["The undoped crystal's own electrons and holes change the coefficient by 10 μV/K or more up to 10¹⁸ per cm³ at 900 K, and the second set's often at heavier doping and lower temperature too. Those values hang on the gap, and on giving electrons and holes the same relaxation time. r²SCAN usually makes a gap too narrow. HSE06 gives these bands a gap of 2.05 eV.", "The bands have a gap of 1.39 eV, against a gap of 1.42 eV without spin–orbit coupling.", "Within 0.3 eV of their top, the valence bands have maxima at a point near k = (0.44, 0.43, 0.01) (4 valleys, in one spin–orbit branch), at the zone-boundary point k = (0.5, 0.5, 0) (one valley, in one spin–orbit branch, 0.05 eV lower), at Γ (one valley, shared by 2 bands, 0.06 eV lower), at the zone-boundary point k = (0.5, 0.5, 0) (2 valleys, 0.11 eV lower) and further off at other points. Here k is in the reciprocal axes of the conventional cell. Valleys with a barrier of under 15 meV between them count as one. Where the coupling parts the spins, a valley that is named for a point may lie beside it.", "The undoped values hang on the gap, and the coefficient above all on the assumption that electrons and holes have the same relaxation time. At 900 K the two sets disagree even in its sign, so the bands alone don't settle it. At 300 and 600 K the gap is too wide for the sums to give them.", "The highest power factor is sought among the dopings of 10¹⁷ to 10²¹ per cm³ that give the coefficient the carriers' own sign, and leave the Fermi level within 0.5 eV of the gap. At 300, 600 and 900 K it is still rising at one of those limits."]}, "run_times": {"this_property": ["r²SCAN+SOC single point with band energies, 3 runs (9 atoms, 75 k-points): from 13 s (bands at 17 k-points) to 48 s (bands at 160 k-points) on 16 vCPUs (AMD EPYC), summing to 90 s.", "BoltzTraP2, band interpolation and Boltzmann transport (9 atoms, 24 bands, 167 irreducible k-points): 11 s on 4 vCPUs (AMD EPYC).", "BoltzTraP2, band interpolation and search for valleys (9 atoms, 24 bands, 167 irreducible k-points): 3 s on 4 vCPUs (AMD EPYC).", "Together these used 25 vCPU-minutes."]}}